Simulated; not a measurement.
{"formula": "La2Co3Al9", "space_group": "C2/c", "property": "orbital make-up of the electronic states", "method": {"name": "r²SCAN, with Löwdin's projections of the states", "program": "our DFT code", "known_error": "In our tests on 61 crystals, our DFT code and VASP agreed within 0.05 eV on a centre and 1 point on a share nine times in ten, but another choice of orbitals often changes a share by 10 to 60% of itself, and typically moves a centre by 0.1 eV, or by 0.3 for an early metal's d and 0.7 for a metal's p."}, "notes": ["Our DFT code projects the states on free atoms' orbitals, made orthogonal by Löwdin's method, and our own script averages over energy, so counts and shares are approximate.", "A shell's centre is the mean energy of the middle 80% of its filled states, over all its element's atoms, and its marks are the means around their 10% and 90% points. Its count includes its share of the bonds, so a formally empty shell has one too.", "Energies are from the Fermi level, and states are counted down to −12 eV, or −17 for La 5d and Al 3p. A shell may have gaps between its marks, so its centre is a mean and needn't be a level. Weight in a distant band can pull a mark far out, and the centre too.", "Densities of states are of both spins, and are converged to about 5%, except beside narrow peaks and in dips. Those at the Fermi level are averaged over about 0.1 eV, so beside a steep edge they take in its tail.", "The rest of the states lies in shells that aren't named, such as most elements' outer s, or in no orbital, as between the atoms. Most metals' empty p shells aren't projected on, so their neighbours' counts and shares take in part of that weight.", "The d shell of La is wide enough to take in part of the neighbours' states, so its weight in the filled states and at the Fermi level can be too high.", "The f shell of La is empty in the free atom, so its count is mixed in from other states, and its weight in the filled states and at the Fermi level depends much on the projection.", "The remaining notes are on the crystal's structure and ground state.", "r²SCAN puts the magnetic metals Cr, Fe and Co too low in energy beside many of their compounds, so one that has been made can seem unstable, most of all where that element is among its competing phases."], "structure": {"cell": {"a": 13.076, "b": 7.459, "c": 10.505, "beta": 114.8}, "sites": [["La", "8f", 0.1694, 0.0833, 0.2489], ["Co", "4c", 0.25, 0.25, 0], ["Co", "8f", 0.0851, 0.2455, 0.5015], ["Al", "4e", 0, 0.3703, 0.25], ["Al", "8f", 0.0611, 0.0848, 0.9307], ["Al", "8f", 0.0947, 0.4154, 0.0367], ["Al", "8f", 0.1024, 0.3171, 0.7467], ["Al", "8f", 0.225, 0.4186, 0.4352]], "relaxed_in": "r²SCAN", "starting_structure": "a calculated one from the Alexandria database"}, "values": {"filled_shells": {"La 5d": {"electrons_per_atom": 2.7, "centre_eV": -2.26, "lower_mark_eV": -5.6, "upper_mark_eV": -0.4}, "La 4f": {"electrons_per_atom": 0.2, "centre_eV": -1.44, "lower_mark_eV": -3.9, "upper_mark_eV": -0.2}, "Co 3d": {"electrons_per_atom": 8.0, "centre_eV": -1.27, "lower_mark_eV": -2.6, "upper_mark_eV": -0.5}, "Al 3p": {"electrons_per_atom": 2.1, "centre_eV": -3.17, "lower_mark_eV": -8.3, "upper_mark_eV": -0.6}}, "states_at_the_fermi_level_per_eV_per_atom": 0.5, "mean_states_per_eV_per_atom_in_ranges_from_the_fermi_level": {"−1.5 to 0 eV": 1.23, "−0.3 to 0 eV": 0.64, "0 to 0.3 eV": 0.33, "0 to 1.5 eV": 0.27}, "shares_at_the_fermi_level_percent": {"Co 3d": 37, "Al 3p": 33, "La 5d": 20, "La 4f": 2, "the rest": 8}, "states_at_the_fermi_level_per_eV_per_atom_of_its_element": {"La 5d": 0.7, "La 4f": 0.069, "Co 3d": 0.87, "Al 3p": 0.26}}, "ground_state": {"method": "r²SCAN", "program": "our DFT code", "energy_above_hull_meV_per_atom": 70, "magnetic_order": "none"}, "notes_on_the_results": {"notes": ["Within 1.5 eV of the Fermi level the density of states, per eV and atom and averaged over about 0.1 eV, is highest (1.82) at −1.00 eV. It stays above half of that from −1.63 to −0.53 eV, which reaches beyond those 1.5 eV. Within 1.5 eV of the Fermi level it is lowest (0.039) at +0.80 eV."]}, "run_times": {"this_property": ["Our DFT code, r²SCAN single point with density of states (28 atoms, 6×6×6 k-mesh, 11×11×11 k-mesh for the density of states): 4.7 min on 16 vCPUs (Intel Xeon)."]}}